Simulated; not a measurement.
{"material": "amorphous SiO₂/largely crystalline HfO₂ with an oxide layer of Tc, at 10.9×10¹⁴ cations/cm²", "family": "thinner and thicker dipole layers between amorphous silica and largely crystalline hafnia", "design": {"dopant": "Tc", "codopant": null, "share": 50, "cations": 12}, "added_cations_1e14_per_cm2": {"Tc": 10.88}, "method": "Learned potentials made this structure. NEP89 quenched the two films, and PET-MAD relaxed them, and then, with every mass set to 25 u, melted the middle of the stack at 5000 K, held it at 3200 K for 4.5 ps, cooled it to 1400 K in 9 ps and then to 100 K, and relaxed it. r²SCAN at 500 eV (PAW, Γ point, dipole correction) then relaxed it for up to 12 steps, towards 0.12 eV/Å. Atoms tagged 0 stayed where the potentials put them, and those tagged 2 moved as one body. The undoped stacks' and crystalline oxides' values were calculated beforehand in the DFT code, with the same PAW files. A threshold shift is the vacuum step of a blank, which is the same stack with a layer of HfO₂, less this stack's. In trials with Tc alone, at eight cations a cell, no chain of bonds joined the silica to the hafnia in 8 of 11 cells. The shift of such a cell is that of two separate faces with the oxide between them, and not of a bonded gate stack. The blank's layer has as many cations as this one. What HSE06 adds to the blank is taken from a blank with eight. No cell was tested for whether bonds still join the silica to the hafnia.", "check_against_measurements": "At this dose the method failed its check. With La, Al and Y, mean shifts from the blank were 0.37 V off, where predicting no shift gives 0.29, though the three came out in the measured order. From the stack with no layer, which wasn't the check's zero, they were 0.20 V off. The measured values were interpolated or scaled from other doses, and the other elements and quantities are unchecked at this one. No measured shift was compared for Tc.", "limits": "There is no silicon channel, gate metal or fixed charge, and the layer was put at the interface by hand. The potentials have no explicit long-range electrostatics. PET-MAD's energies favour large dipoles more than r²SCAN's do, so it probably exaggerates differences between layers. The slab's free faces can set its gap. The melt's height is fixed by an assumed volume for each oxide, which the added thickness mostly repeats.", "note": "This is one small glass. Its step scatters from glass to glass by 0.6 to 1.2 V, depending on the layer, so only the mean of many is a prediction. A state's shares are as the DFT code divides it among the atoms, and another division would give other shares.", "zero_of_the_shifts": "The blank only adds HfO₂ to HfO₂, which should shift nothing, yet its vacuum step lies 0.41 ± 0.05 V from that of the stack with no layer, for an unknown cause. So the zero of these shifts is unsure by about that much, and those from the blank were mostly more negative than the measured ones.", "left_out_of_the_mean_because": "the gap was under 0.2 eV", "r2SCAN": {"vacuum_step_hafnia_less_silica_eV": -0.999, "slab_gap_eV": 0.001, "highest_filled_state_shares": {"O": 0.97, "Si": 0.0, "Hf": 0.0, "Tc": 0.03}, "lowest_empty_state_shares": {"O": 1.0, "Si": 0.0, "Hf": 0.0, "Tc": 0.0}, "threshold_shift_V": -1.072, "largest_force_left_eV_per_angstrom": 0.656, "dopants": {"Tc": {"effective_coordination_number": 3.89, "oxygen_bond_angstrom": 1.741, "share_of_its_oxygens_on_Si": 0.04, "share_of_its_oxygens_on_Hf": 0.31}}, "Si_O_Si_bridges": 47, "oxygens_on_one_Si": 2, "O_O_bonds": 1}, "structure_from_the_learned_potentials": {"cell_angstrom": [10.5, 10.5, 36.0], "elements": "O O O Si O O Si Si O O O O O O Si O O Si Si O O O Si O O Si Si Si Si O O O Si Si O O O O O O O O O Si O Si O O O O O O Si Si Si O Si O Si O Si O O Si O Si Si O O O O O O O Hf Hf O O O Hf O O O Hf O Hf Hf O O O O Hf O Hf O O Hf O Hf O Hf O O Hf O Hf O O O O O O Hf O O O O Hf Hf Hf O O O O O Hf O Hf O O O Hf Hf Hf O O Hf O Hf O O O O O O Tc O O O O O O O O Tc Tc O Tc O O O Tc O O O Tc O O Tc O O O O O O O O O O O Tc O O O O O O O Tc Tc O Tc O Tc O O O O", "tags": "010101000100110001111001111100000010100001110011001100111000000011110011212111122111122221111111211112222122122221112211222111121211211221221121111111111111111111111111111111111111111111111111111111", "positions_angstrom": [[1.491, 1.993, 9.086], [2.209, 4.364, 10.452], [9.067, 2.102, 5.58], [4.868, 9.147, 11.824], [9.126, 8.83, 7.738], [2.499, 6.189, 12.396], [10.117, 4.784, 8.462], [3.852, 3.66, 6.749], [1.049, 8.034, 7.805], [5.064, 8.299, 10.469], [8.272, 7.332, 5.738], [5.706, 0.946, 8.307], [7.455, 2.167, 9.985], [0.28, 10.149, 9.243], [5.2, 6.271, 7.364], [8.322, 10.027, 5.543], [3.523, 3.583, 8.309], [0.716, 0.942, 10.061], [2.092, 4.677, 12.038], [0.555, 4.373, 12.435], [8.839, 8.94, 11.996], [2.605, 4.09, 5.837], [10.39, 8.672, 8.74], [1.774, 0.476, 11.209], [9.321, 6.293, 12.031], [8.483, 2.13, 11.249], [7.607, 9.939, 11.714], [9.703, 4.764, 11.628], [1.323, 4.971, 6.211], [8.034, 4.657, 5.934], [4.728, 7.453, 6.358], [4.507, 6.543, 8.811], [7.152, 0.854, 9.058], [3.943, 8.838, 6.654], [2.533, 7.763, 10.322], [4.949, 4.838, 6.659], [10.009, 4.73, 10.039], [9.481, 3.463, 7.758], [6.614, 1.457, 5.861], [8.233, 0.871, 7.839], [0.058, 4.29, 5.472], [7.332, 10.095, 10.09], [8.621, 4.84, 18.536], [3.89, 7.878, 9.447], [1.112, 4.947, 7.84], [1.286, 8.006, 6.192], [9.962, 1.684, 10.741], [3.573, 2.31, 10.672], [4.82, 10.1, 6.227], [6.773, 6.34, 7.625], [8.595, 3.609, 11.918], [10.049, 7.734, 9.994], [9.26, 3.594, 6.141], [5.319, 1.043, 6.717], [2.668, 3.075, 9.564], [3.57, 8.549, 12.633], [3.221, 1.076, 11.641], [9.29, 6.03, 7.822], [9.034, 8.709, 6.113], [0.013, 8.662, 5.464], [8.076, 6.075, 6.741], [2.578, 8.879, 5.803], [1.52, 6.485, 5.714], [8.101, 0.973, 6.216], [6.329, 9.288, 12.499], [2.339, 7.716, 11.94], [9.869, 7.773, 11.601], [0.813, 8.139, 12.272], [3.565, 8.89, 8.233], [4.25, 2.17, 6.321], [4.473, 0.131, 11.365], [7.954, 0.946, 12.245], [6.853, 5.378, 29.83], [2.865, 1.249, 26.345], [4.141, 5.615, 29.93], [0.697, 8.861, 24.947], [7.228, 0.499, 23.887], [2.309, 6.026, 26.991], [10.187, 2.204, 18.115], [4.258, 1.713, 29.969], [8.165, 0.264, 29.972], [0.106, 4.283, 23.856], [7.217, 3.777, 26.514], [8.73, 7.589, 26.495], [5.754, 5.235, 24.734], [6.923, 7.306, 29.143], [1.359, 3.571, 28.36], [5.22, 7.328, 30.363], [10.439, 3.496, 29.949], [4.328, 7.531, 25.714], [9.668, 5.15, 21.406], [5.6, 7.911, 21.07], [7.532, 7.83, 22.316], [7.182, 8.956, 24.009], [8.191, 1.408, 27.6], [1.293, 1.479, 21.48], [9.516, 9.086, 29.765], [3.344, 9.593, 27.775], [3.48, 2.823, 25.07], [6.316, 0.109, 26.439], [4.226, 10.2, 25.982], [7.982, 8.064, 30.536], [8.268, 6.188, 27.999], [9.132, 5.115, 29.523], [5.648, 1.962, 28.536], [0.76, 1.646, 25.624], [2.672, 2.122, 28.887], [4.852, 5.402, 28.115], [7.123, 7.361, 25.334], [2.287, 5.028, 29.367], [2.936, 0.004, 30.129], [8.44, 9.019, 28.054], [6.343, 3.884, 28.381], [0.486, 9.948, 23.107], [0.735, 10.232, 26.398], [1.395, 3.547, 26.265], [10.215, 6.775, 30.009], [4.131, 8.942, 29.599], [5.386, 0.803, 22.912], [3.603, 7.858, 23.904], [4.589, 3.663, 30.444], [5.449, 0.023, 30.089], [7.976, 3.302, 29.428], [2.941, 4.891, 24.739], [0.255, 7.401, 26.426], [7.521, 1.702, 25.665], [5.147, 9.397, 24.173], [9.343, 1.807, 29.306], [1.524, 6.809, 20.785], [0.164, 0.358, 29.917], [1.706, 7.114, 24.349], [4.119, 5.626, 26.207], [6.785, 0.122, 28.463], [1.008, 5.517, 25.474], [2.444, 6.863, 17.979], [2.834, 7.356, 29.825], [1.645, 0.226, 28.396], [3.386, 0.616, 22.068], [1.251, 6.833, 28.618], [5.756, 8.777, 28.196], [0.318, 1.83, 27.815], [0.027, 5.136, 27.962], [0.793, 8.802, 28.732], [9.061, 8.977, 24.963], [8.123, 0.112, 20.028], [2.19, 5.31, 20.405], [1.319, 4.55, 19.175], [1.109, 2.01, 15.174], [10.152, 7.463, 22.991], [7.047, 10.084, 16.696], [4.202, 2.832, 22.985], [5.935, 5.118, 17.641], [7.419, 2.512, 18.88], [0.091, 4.416, 16.563], [6.861, 1.213, 19.829], [1.652, 10.126, 21.788], [5.601, 0.447, 19.007], [2.313, 0.879, 14.85], [3.148, 1.286, 13.244], [3.474, 0.936, 16.055], [2.018, 4.243, 21.892], [7.232, 5.945, 18.284], [4.766, 7.006, 22.525], [9.331, 7.551, 20.327], [3.45, 2.692, 20.344], [9.244, 3.925, 22.796], [7.866, 3.402, 24.122], [4.291, 8.298, 19.625], [3.43, 8.232, 18.02], [3.123, 3.872, 13.001], [4.551, 3.638, 26.528], [4.925, 1.401, 24.831], [4.926, 3.374, 15.131], [7.691, 7.116, 17.185], [9.105, 5.66, 25.462], [1.007, 9.62, 20.348], [7.999, 5.437, 22.968], [6.966, 9.253, 15.833], [6.773, 6.679, 19.837], [6.265, 1.872, 21.403], [7.447, 5.067, 24.894], [5.911, 9.685, 21.79], [9.173, 2.549, 21.861], [1.64, 9.842, 14.788], [5.312, 5.712, 13.754], [4.56, 8.128, 16.769], [2.46, 9.587, 17.816], [3.188, 5.46, 15.463], [2.786, 2.492, 21.858], [4.156, 4.65, 14.361], [3.84, 5.473, 20.044], [9.441, 3.515, 17.378], [2.737, 8.793, 22.177], [9.085, 6.868, 21.831], [8.328, 3.001, 16.231], [9.395, 1.643, 25.166], [1.842, 2.105, 23.98], [2.671, 9.501, 24.786]]}, "structure_after_r2SCAN": {"cell_angstrom": [10.5, 10.5, 36.0], "elements": "O O O Si O O Si Si O O O O O O Si O O Si Si O O O Si O O Si Si Si Si O O O Si Si O O O O O O O O O Si O Si O O O O O O Si Si Si O Si O Si O Si O O Si O Si Si O O O O O O O Hf Hf O O O Hf O O O Hf O Hf Hf O O O O Hf O Hf O O Hf O Hf O Hf O O Hf O Hf O O O O O O Hf O O O O Hf Hf Hf O O O O O Hf O Hf O O O Hf Hf Hf O O Hf O Hf O O O O O O Tc O O O O O O O O Tc Tc O Tc O O O Tc O O O Tc O O Tc O O O O O O O O O O O Tc O O O O O O O Tc Tc O Tc O Tc O O O O", "tags": "010101000100110001111001111100000010100001110011001100111000000011110011212111122111122221111111211112222122122221112211222111121211211221221121111111111111111111111111111111111111111111111111111111", "positions_angstrom": [[1.491, 1.993, 9.086], [2.183, 4.353, 10.444], [9.067, 2.102, 5.58], [4.84, 9.132, 11.781], [9.126, 8.83, 7.738], [2.484, 6.182, 12.376], [10.117, 4.784, 8.462], [3.852, 3.66, 6.749], [1.049, 8.034, 7.805], [5.08, 8.21, 10.489], [8.272, 7.332, 5.738], [5.706, 0.946, 8.307], [7.429, 2.174, 9.979], [0.307, 10.134, 9.287], [5.2, 6.271, 7.364], [8.322, 10.027, 5.543], [3.523, 3.583, 8.309], [0.708, 0.962, 10.079], [2.041, 4.677, 12.023], [0.511, 4.379, 12.428], [8.799, 8.939, 12.004], [2.605, 4.09, 5.837], [10.39, 8.672, 8.74], [1.74, 0.587, 11.289], [9.291, 6.306, 12.026], [8.46, 2.146, 11.239], [7.584, 9.959, 11.713], [9.662, 4.778, 11.621], [1.323, 4.971, 6.211], [8.034, 4.657, 5.934], [4.728, 7.453, 6.358], [4.507, 6.543, 8.811], [7.152, 0.854, 9.058], [3.943, 8.838, 6.654], [2.53, 7.777, 10.318], [4.949, 4.838, 6.659], [9.988, 4.736, 10.037], [9.481, 3.463, 7.758], [6.614, 1.457, 5.861], [8.233, 0.871, 7.839], [0.058, 4.29, 5.472], [7.331, 10.096, 10.086], [8.212, 4.681, 18.387], [3.893, 7.873, 9.448], [1.112, 4.947, 7.84], [1.286, 8.006, 6.192], [9.931, 1.705, 10.713], [3.604, 2.329, 10.659], [4.82, 10.1, 6.227], [6.773, 6.34, 7.625], [8.554, 3.624, 11.911], [10.028, 7.74, 9.993], [9.26, 3.594, 6.141], [5.319, 1.043, 6.717], [2.67, 3.072, 9.56], [3.551, 8.556, 12.622], [3.261, 1.071, 11.599], [9.29, 6.03, 7.822], [9.034, 8.709, 6.113], [0.013, 8.662, 5.464], [8.076, 6.075, 6.741], [2.578, 8.879, 5.803], [1.52, 6.485, 5.714], [8.101, 0.973, 6.216], [6.271, 9.372, 12.487], [2.321, 7.719, 11.933], [9.841, 7.784, 11.599], [0.792, 8.143, 12.262], [3.565, 8.89, 8.233], [4.25, 2.17, 6.321], [4.384, 0.033, 11.141], [7.944, 0.963, 12.239], [6.048, 5.015, 29.922], [2.168, 0.938, 26.41], [3.336, 5.252, 30.022], [-0.087, 8.529, 25.048], [6.503, 0.063, 23.99], [1.525, 5.669, 27.07], [9.886, 1.991, 18.617], [3.452, 1.35, 30.061], [7.36, -0.099, 30.064], [-0.663, 3.839, 23.998], [6.45, 3.419, 26.579], [7.902, 7.243, 26.546], [5.014, 4.814, 24.761], [6.117, 6.943, 29.236], [0.553, 3.208, 28.453], [4.414, 6.965, 30.455], [9.633, 3.133, 30.041], [3.546, 7.117, 25.758], [9.228, 4.652, 21.488], [4.917, 7.374, 21.165], [6.911, 7.314, 22.306], [6.386, 8.542, 23.98], [7.37, 1.062, 27.698], [0.783, 1.188, 21.346], [8.71, 8.723, 29.857], [2.546, 9.244, 27.858], [2.734, 2.447, 24.99], [5.516, -0.261, 26.546], [3.43, 9.885, 26.088], [7.176, 7.701, 30.628], [7.463, 5.826, 28.091], [8.326, 4.752, 29.616], [4.843, 1.599, 28.628], [-0.03, 1.321, 25.739], [1.866, 1.759, 28.98], [4.046, 5.04, 28.207], [6.276, 7.081, 25.422], [1.481, 4.665, 29.459], [2.13, -0.358, 30.221], [7.635, 8.656, 28.147], [5.538, 3.521, 28.474], [-0.202, 9.698, 23.201], [-0.037, 9.885, 26.5], [0.559, 3.226, 26.379], [9.409, 6.412, 30.102], [3.325, 8.579, 29.691], [4.676, 0.386, 22.99], [2.81, 7.53, 24.003], [3.783, 3.3, 30.536], [4.644, -0.34, 30.182], [7.171, 2.94, 29.52], [2.139, 4.518, 24.803], [-0.557, 7.043, 26.514], [6.706, 1.273, 25.743], [4.337, 9.092, 24.262], [8.537, 1.444, 29.398], [0.944, 6.522, 20.877], [-0.642, -0.005, 30.009], [0.893, 6.774, 24.416], [3.325, 5.226, 26.279], [5.98, -0.24, 28.556], [0.237, 5.166, 25.568], [1.82, 7.493, 17.993], [2.029, 6.993, 29.917], [0.839, -0.137, 28.488], [2.806, 0.222, 21.926], [0.445, 6.47, 28.71], [4.95, 8.414, 28.288], [-0.48, 1.466, 27.92], [-0.783, 4.779, 28.064], [-0.013, 8.439, 28.824], [8.301, 8.538, 24.935], [7.738, -0.185, 20.18], [1.872, 5.205, 20.399], [1.262, 4.569, 18.958], [1.982, 2.262, 15.474], [9.496, 7.073, 22.809], [6.868, 9.702, 16.523], [3.556, 2.387, 22.923], [5.627, 5.108, 17.431], [7.284, 2.443, 19.309], [-0.561, 3.722, 16.569], [6.571, 1.0, 19.95], [0.933, 9.854, 21.847], [5.446, 0.411, 18.857], [2.878, 0.937, 14.952], [3.432, 1.231, 13.204], [4.239, 0.757, 15.915], [1.74, 3.941, 21.656], [6.82, 5.796, 18.363], [4.074, 6.66, 22.715], [8.661, 6.896, 20.206], [3.105, 2.283, 19.971], [8.571, 3.501, 22.829], [7.158, 2.993, 24.189], [3.94, 8.335, 19.706], [3.07, 8.624, 18.136], [3.047, 3.843, 12.994], [3.789, 3.27, 26.538], [4.29, 1.101, 24.882], [5.203, 3.445, 14.82], [7.227, 7.234, 17.625], [8.273, 5.342, 25.505], [0.184, 9.29, 20.478], [7.323, 4.95, 22.88], [6.74, 9.179, 15.461], [6.18, 6.087, 19.986], [5.715, 1.38, 21.47], [6.678, 4.562, 25.009], [5.363, 9.121, 22.025], [8.516, 2.044, 22.031], [1.933, 10.052, 15.026], [5.418, 5.552, 13.077], [4.158, 8.419, 16.863], [2.436, 10.202, 18.13], [3.677, 5.686, 15.196], [2.43, 2.07, 21.459], [4.355, 4.671, 14.047], [3.533, 5.722, 20.209], [8.912, 2.966, 17.65], [1.99, 8.502, 22.252], [8.398, 6.354, 21.773], [7.896, 2.018, 16.699], [8.592, 1.23, 25.285], [1.077, 1.672, 24.156], [1.897, 9.151, 24.91]]}, "run_times": ["melt and quench of 2 cells with the learned potential PET-MAD, 64 runs (198 atoms): 2,517 to 8,341 s each on 4 vCPUs (AMD EPYC, Intel Xeon).", "r²SCAN relaxation, 91 runs (198 atoms): 390 to 1,770 s each on 16 vCPUs (AMD EPYC, Intel Xeon).", "HSE06 single point (198 atoms): 1,706 s on 16 vCPUs (AMD EPYC).", "r²SCAN relaxation, 2 runs (198 atoms): 1,779 to 1,845 s each on 16 vCPUs (AMD EPYC, Intel Xeon)."]}